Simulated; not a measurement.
{"formula": "RbZn4(BO3)3", "space_group": "P2/c", "property": "point defect", "of": {"defect": "Al on Zn's site", "site": ["Zn", "4g", 0.209, 0.3348, 0.5609]}, "method": {"name": "HSE06 supercell at one k-point, with the atoms held where r²SCAN left them after a search in PBEsol, and corrected for its size", "program": "VASP 6.6.1, with our DFT code for the band gap and the permittivities, and pydefect 0.10.1 for the correction"}, "notes": ["Charges from +1 to −1 were calculated, in a supercell of 68 atoms whose images lie 8.5 Å apart. There, at one mean-value k-point, away from Γ, VASP relaxed twelve defect structures with PBEsol, and then, with r²SCAN, the best at each charge that the defect held. A relaxation stops, often at its first step in the second functional, once it is predicted to gain under 4 meV more in the first or 8 meV in the second, and that gain is counted. One that runs out of steps may have up to 50 meV left. The size correction (after Kumagai and Oba) uses a static permittivity of 6.7 to 8.2 by axis. Of two sites it is on the one that is lowest at a charge of +1, by 0.26 eV in PBEsol. Its other charges were started only there, and on another site its levels may differ.", "Only the nearest neighbours are listed, so longer bonds may be left out.", "The remaining notes are on the crystal's structure and ground state.", "The gap in r²SCAN is typically 20 to 30% too narrow, by our tests."], "caution": "Some of these results are doubtful; see the notes after them.", "values": {"host_band_gap_eV": 4.76, "stable_charges": null, "transition_levels": [{"charges": "+1/0", "above_valence_band_eV": null, "below_conduction_band_eV": null}, {"charges": "0/-1", "above_valence_band_eV": null, "below_conduction_band_eV": null}]}, "structure": {"cell": {"a": 6.854, "b": 5, "c": 12.696, "beta": 92.46}, "sites": [["Rb", "2e", 0, 0.2289, 0.25], ["Zn", "4g", 0.209, 0.3348, 0.5609], ["Zn", "4g", 0.487, 0.1494, 0.1246], ["B", "2f", 0.5, 0.6538, 0.25], ["B", "4g", 0.1897, 0.1531, 0.9535], ["O", "2f", 0.5, 0.3773, 0.25], ["O", "4g", 0.0436, 0.2525, 0.8914], ["O", "4g", 0.2628, 0.1057, 0.4381], ["O", "4g", 0.2737, 0.2956, 0.0378], ["O", "4g", 0.4065, 0.2087, 0.669]], "relaxed_in": "r²SCAN", "starting_structure": "a measured one from the Crystallography Open Database"}, "ground_state": {"method": "r²SCAN", "program": "our DFT code", "energy_above_hull_meV_per_atom": 4, "magnetic_order": "none"}, "notes_on_the_results": {"notes": ["VASP then ran HSE06 on two of the defect's structures and on the perfect cell, with the atoms held. Those are the states that were stable in r²SCAN or might become so, and the hybrid hasn't tested any other charge. The valence-band top is the perfect cell's highest level, moved by r²SCAN's step from its k-point to the true top, and the gap of 4.8 eV is HSE06's by our DFT code.", "The study in r²SCAN has these doubts. At a charge of −1, but for the move of the conduction-band bottom to HSE06's, electrons are bound hardly more deeply than in the perfect crystal, if at all, and may lie on the host. So that charge isn't counted. Whether a charge more negative than 0 is stable isn't known, since that turns on an energy that this method can't give. The hybrid ran only on its structures, so a level beside a charge of −1 isn't settled here either.", "As the Fermi level rises through the gap, the defect's charge seems to go from +1 to 0, then −1. (+1/0) isn't settled: at a charge of 0, the search for a trapped electron found only one that has at most a quarter of its orbital on any one atom, and whose depth this method can't give. Such a carrier can still be a small polaron that one atom shares with its neighbours. By r²SCAN or r²SCAN+rVV10, with the self-interaction taken out, most that we examined had over two thirds of their orbital on seven atoms. Whatever that state's energy, the charges +1 and −1 cross 4.70 eV above the valence-band top and 0.06 eV below the conduction-band bottom, so the donor level is at least that deep. (0/−1) isn't settled: at a charge of 0, the search for a trapped electron found only one that has at most a quarter of its orbital on any one atom, and whose depth this method can't give. The charge of −1 may not be stable at all, since the state at a charge of 0 may lie lower.", "Counting from the valence-band top, the study from r²SCAN's energies, in the same gap, has (+1/−1) unsettled at 4.58 eV. Not all of that study's levels are settled.", "At a charge of +1, it has 4 O at 1.72 to 1.78 Å, where Zn had 4 O at 1.90 to 1.99 Å. At a charge of −1, it has 4 O at 1.74 to 1.81 Å, where Zn had 4 O at 1.90 to 1.99 Å, and one O atom has moved 1.5 Å towards the defect's site.", "At a charge of −1 the extra electrons spread widely from each of the search's usual starting structures that settled in PBEsol, whose conduction band lies too low. So four distorted starting structures were relaxed again at a k-point where that band lies 0.86 eV higher. The lowest structure that kept those electrons localised was relaxed in r²SCAN at the usual k-point, and kept them there too.", "HSE06 often makes so wide a gap too narrow, by a few tenths of an eV or, in the widest, by over 2 eV, so levels may lie further from one edge or both than is given, and one just inside the true gap may be missed."], "on_the_method": {"known_error": "Twenty donors' levels were 0.13 eV from measured ones on average, but the eight deeper than 0.1 eV were 0.3 off and the worst 1.2."}}, "run_times": {"this_property": ["Our DFT code, r²SCAN single point (34 atoms, 24 k-points): 45 s on 4 vCPUs (Intel Xeon).", "Our DFT code, HSE06 single point with band energies (34 atoms, 18 k-points, bands at 1 k-point): 2.6 min on 16 vCPUs (Intel Xeon).", "Our DFT code, r²SCAN single point with band energies (34 atoms, 50 k-points, bands at 4 k-points): 18 s on 16 vCPUs (Intel Xeon).", "Our DFT code, r²SCAN DFPT Γ-point phonons, permittivity and Born charges with their ground state (34 atoms, 24 k-points, further k-points of its own for the field's response): 3.3 min on 16 vCPUs (Intel Xeon).", "pydefect, finite-size charge corrections, 21 runs: 2 to 4 s each on 4 vCPUs (AMD EPYC), summing to 57 s.", "Its runs, timed or not, include those on the perfect crystal, and the semilocal search for the defect's structures."]}}